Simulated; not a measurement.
{"formula": "PtGe2", "space_group": "P2_1/c", "property": "optical response and colour of a metal", "method": {"name": "r²SCAN", "program": "dft", "known_error": "In our tests on 21 metals, its reflectance near 633 nm missed the measured one by 4 percentage points in the median, but by 19 to 28 in copper, TiN and AuAl₂, and in an earlier test by 38 in VN."}, "notes": ["The spectrum is that of independent particles, without local fields or spin–orbit coupling. The free electrons' damping isn't calculated, but taken as 0.1 eV. The transitions between bands are smeared by 0.1 eV, and their lifetimes, which would smooth peaks and dips, are left out.", "A reflectance is a flat surface's at normal incidence, and the colour is that of its mirror reflection in daylight. They and ε are means over polarisations. The film is free-standing and has that mean ε, and the sunlight is AM1.5G. The sphere is far smaller than the wavelength, and a value for a range is a mean over photon energy. The dip is the lowest clear local minimum from 390 to 750 nm, and its place is only rough.", "The lowest plasmon is taken as the first energy at which ε₁ rises through zero with an ε₂ under 2, or under 5 if that zero is sharp. The strongest peak of energy loss can lie far higher. Over 8 eV ε₁ often grazes zero, so the plasmon can be many eV wide, and another zero could have counted. Its energy hasn't been tested against measurement."], "values": {"unscreened_plasma_energy_of_free_electrons_eV": 4.92, "least_unscreened_plasma_energy_over_polarisations_eV": 4.11, "polarisation_of_plasmon_and_onset": "in the direction in which the crystal conducts best", "lowest_plasmon_eV": 18.01, "interband_onset_eV": null, "reflectance_percent": {"450 nm": 46, "550 nm": 45, "633 nm": 49, "650 nm": 51}, "permittivity_at_633_nm": {"ε1": -0.59, "ε2": 14}, "dip_in_reflectance": {"wavelength_nm": 540, "reflectance_percent": 45}, "interband_ε2": {"0.5 eV": 85, "0.75 eV": 53, "1 eV": 35, "1.25 eV": 23, "1.5 eV": 17, "2 eV": 14, "3 eV": 18, "5 eV": 8.9}, "plasmonic_quality_−ε1/ε2_at_633_nm": 0.04, "colour_CIELAB": {"L*": 73, "a*": 3, "b*": -1, "C*": 3}, "sunlight_absorbed_by_an_opaque_piece_percent": 40, "daylight_through_a_10_nm_film_percent": 31, "width_of_hyperbolic_range_eV": 0.0, "absorption_of_a_small_sphere_in_water_um2_per_um3": {"400 to 700 nm": 14, "700 to 1350 nm": 5.8}, "mean_interband_ε2_from_800_to_2500_nm": 39}, "structure": {"cell": {"a": 6.279, "b": 6.168, "c": 6.309, "beta": 115.59}, "sites": [["Pt", "4e", 0.2304, 0.0016, 0.2066], ["Ge", "4e", 0.1581, 0.6262, 0.307], ["Ge", "4e", 0.3519, 0.1254, 0.6284]], "relaxed_in": "r²SCAN", "starting_structure": "a calculated one from the Alexandria database"}, "ground_state": {"method": "r²SCAN", "program": "dft", "energy_above_hull_meV_per_atom": 18, "magnetic_order": "none"}, "notes_on_the_results": {"notes": ["The free electrons' plasma energy is 4.92 eV (5.7 along b, 4.8 at 15° from c and 4.1 at 41° from a). The plasmon is given for light polarised in the direction in which the crystal conducts best. That polarisation's ε₁ first rises through zero at 2.32 eV, but with an ε₂ of 13 that is too damped to count as a plasmon. The lowest zero that is sharp, or has little loss, is the plasmon at 18.01 eV.", "Up to 8 eV, the mean ε₂ of the transitions between bands has a local peak of 19 at 3.2 eV. For light polarised in the direction in which the crystal conducts best, the ε₂ of the transitions between bands is already over 1 at 0.3 eV, the lowest energy that is looked at, so no onset is given. A clear window, in which it stays under 1 just above the plasmon, is looked for only where the plasmon lies under 5 eV.", "At 633 nm, by axis, ε is −4.0 + 14i along b, −0.69 + 13i nearly perpendicular to the ab plane and 2.9 + 16i at 8° from a. Depending on the polarisation, the reflectance runs from 43 to 54%, a contrast of 11 points.", "The absorption of a small sphere of it in water has no strong, clear peak between 0.5 and 5 eV, but rises to 60 μm² per μm³ by 5 eV. The sphere's plasmon needs ε₁ near −3.5 and a small ε₂.", "From 1.48 eV to 2.31 eV, ε₁ is negative for one polarisation and positive for another, and that is the widest of several such stretches. But to count as hyperbolic it has to be larger in size than ε₂ in both, and no such range is 0.05 eV wide. Within that stretch it comes nearest at 2.01 eV, where ε is −3.2 + 13i along b and 3.5 + 15i at 4° from a."]}, "run_times": {"this_property": ["r²SCAN single point with independent-particle optics (12 atoms, 256 k-points, 85 empty bands, k·p interpolation between the k-points): 48 min on 16 vCPUs (AMD EPYC)."]}}